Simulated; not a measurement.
{"formula": "Sc6SbSe2S3", "space_group": "C2/m", "property": "orbital make-up of the electronic states", "method": {"name": "r²SCAN, with Löwdin's projections of the states", "program": "our DFT code", "known_error": "In our tests on 61 crystals, our DFT code and VASP agreed within 0.05 eV on a centre and 1 point on a share nine times in ten, but another choice of orbitals often changes a share by 10 to 60% of itself, and typically moves a centre by 0.1 eV, or by 0.3 for an early metal's d and 0.7 for a metal's p."}, "notes": ["Our DFT code projects the states on free atoms' orbitals, made orthogonal by Löwdin's method, and our own script averages over energy, so counts and shares are approximate.", "A shell's centre is the mean energy of the middle 80% of its filled states, over all its element's atoms, and its marks are the means around their 10% and 90% points. Its count includes its share of the bonds, so a formally empty shell has one too.", "Energies are from the Fermi level, and states are counted down to −17 eV. A shell may have gaps between its marks, so its centre is a mean and needn't be a level. Weight in a distant band can pull a mark far out, and the centre too.", "Densities of states are of both spins, and are converged to about 5%, except beside narrow peaks and in dips. Those at the Fermi level are averaged over about 0.1 eV, so beside a steep edge they take in its tail.", "The rest of the states lies in shells that aren't named, such as most elements' outer s, or in no orbital, as between the atoms. Most metals' empty p shells aren't projected on, so their neighbours' counts and shares take in part of that weight.", "The d shell of Sc is wide enough to take in part of the neighbours' states, so its weight in the filled states and at the Fermi level can be too high.", "These states are calculated without spin–orbit coupling, which would split Sb 5p and Se 4p."], "structure": {"cell": {"a": 16.747, "b": 3.796, "c": 7.705, "beta": 104.24}, "sites": [["Sc", "4i", 0.161, 0, 0.5963], ["Sc", "4i", 0.1752, 0, 0.0664], ["Sc", "4i", 0.4939, 0, 0.2715], ["Sb", "2a", 0, 0, 0], ["Se", "4i", 0.3317, 0, 0.6656], ["S", "2c", 0, 0, 0.5], ["S", "4i", 0.3335, 0, 0.1706]], "relaxed_in": "r²SCAN", "starting_structure": "a calculated one from the Alexandria database"}, "values": {"filled_shells": {"Sc 3d": {"electrons_per_atom": 2.0, "centre_eV": -3.23, "lower_mark_eV": null, "upper_mark_eV": -0.3}, "Sb 5s": {"electrons_per_atom": 1.6, "centre_eV": -10.08, "lower_mark_eV": -10.5, "upper_mark_eV": -8.3}, "Sb 5p": {"electrons_per_atom": 4.0, "centre_eV": -2.96, "lower_mark_eV": -5.4, "upper_mark_eV": -1.7}, "Se 4p": {"electrons_per_atom": 4.8, "centre_eV": -4.69, "lower_mark_eV": -6.3, "upper_mark_eV": -3.3}, "S 3p": {"electrons_per_atom": 4.7, "centre_eV": -5.74, "lower_mark_eV": -6.8, "upper_mark_eV": -4.6}}, "states_at_the_fermi_level_per_eV_per_atom": 0.44, "mean_states_per_eV_per_atom_in_ranges_from_the_fermi_level": {"−1.5 to 0 eV": 0.29, "−0.3 to 0 eV": 0.4, "0 to 0.3 eV": 0.52, "0 to 1.5 eV": 0.91}, "shares_at_the_fermi_level_percent": {"Sc 3d": 86, "Sb 5p": 2, "Se 4p": 2, "S 3p": 2, "the rest": 7}, "states_at_the_fermi_level_per_eV_per_atom_of_its_element": {"Sc 3d": 0.75, "Sb 5s": 0.004, "Sb 5p": 0.12, "Se 4p": 0.059, "S 3p": 0.036}}, "ground_state": {"method": "r²SCAN", "program": "our DFT code", "energy_above_hull_meV_per_atom": 62, "magnetic_order": "none"}, "notes_on_the_results": {"notes": ["Part of Sc 3d lies far down, among the s bands, which pull its lower mark down to −8.9 eV, so that isn't given as a value.", "Within 1.5 eV of the Fermi level the density of states, per eV and atom and averaged over about 0.1 eV, is highest (1.90) at the upper end of that range. Within 1.5 eV of the Fermi level it is lowest (0.12) at the lower end of that range."]}, "run_times": {"this_property": ["Our DFT code, r²SCAN single point with density of states (12 atoms, 500 k-points, 2,916-point k-mesh for the density of states): 79 s on 16 vCPUs (AMD EPYC)."]}}